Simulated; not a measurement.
{"series": "CoH(PF3)4* → Co(PF3)4* + H* on CoSi(100)", "what_changes": "the layer that covers the face", "about": "These values are gathered from the members' own records, and the series may have further members that aren't given here. A pair of members is compared in the methods that have both. The methods disagree on it if two put it in opposite orders, each by more than any stated margin, and it's otherwise too close to tell if one is within that margin. Signs are counted likewise. A percentage is null where the mean size is within the margin. Agreement between methods doesn't show that they're right.", "quantities": [{"quantity": "the top above the free molecule, in eV", "methods_and_checks": ["Plane-wave PAW DFT. rev-vdW-DF2 made the structures and vibrations, from starts that learned potentials proposed, and r²SCAN+rVV10, optB88-vdW and RPBE are single points on those structures. optB88-vdW is close kin to rev-vdW-DF2, so their agreement shows little. RPBE has no dispersion, so it binds large fragments too weakly, to the slab and to each other. A star marks what is adsorbed. Energies are electronic, with no zero-point energy unless they say so. PET-MAD ran with D3 dispersion. A covered cell keeps its whole layer, and no barrier to getting through that is counted. Against 15 barriers of small molecules on Ru, Rh, Ir and NiAl, derived from measurements (three are those of functionals that match molecular beams, one of them RPBE), the mean absolute error was 0.41 eV (46% of the mean size) in rev-vdW-DF2, 0.50 (55%) in r²SCAN+rVV10, 0.35 (39%) in optB88-vdW and 0.16 (18%) in RPBE. On average rev-vdW-DF2 put the 7 from the gas 0.56 eV (77%) too low, the 5 splittings on the surface 0.29 eV (31%) too low and the 3 recombinations 0.28 eV (22%) too high. In rev-vdW-DF2, 29 differences between them of over 0.2 eV (0.87 on average) were 58% off, and 86% had the right sign. So rev-vdW-DF2 missed our pass mark (0.2 eV and 25%, with differences under 50% off and 85% right in sign). RPBE met it. Trends between faces are barely tested. No measured case had a halogen, a precursor or a large ligand, or was on Mo or a silicide. That check is of clean faces. Among spectators only two values were checked, water's binding among O on Ru and CO's barrier to burning among O on Rh (with 0.44 of a layer, against the measured 0.5), and the mean absolute error was 0.18 eV (20% of the mean size) in rev-vdW-DF2, 0.33 (37%) in r²SCAN+rVV10, 0.18 (21%) in optB88-vdW and 0.27 (30%) in RPBE. These are too few for a pass."], "members": [{"member": "none", "note": "In DFT a rough band between a minimum of the reactants and one of the products showed no saddle above both, so the top is the highest minimum on it.", "rev-vdW-DF2": -0.44, "r²SCAN+rVV10": -0.51, "optB88-vdW": -0.69, "RPBE": 0.86}, {"member": "N(CH3)2*, 4 in the cell, or 2.6 a nm²", "note": "Its own record lists doubts.", "rev-vdW-DF2": -0.12, "r²SCAN+rVV10": -0.21, "optB88-vdW": -0.47, "RPBE": 1.72}, {"member": "PF3*, 4 in the cell, or 2.6 a nm²", "note": "Its own record lists doubts.", "rev-vdW-DF2": -0.15, "r²SCAN+rVV10": -0.34, "optB88-vdW": -0.5, "RPBE": 1.59}, {"member": "I*, 6 in the cell, or 3.8 a nm²", "note": "Its own record lists doubts.", "rev-vdW-DF2": 0.09, "r²SCAN+rVV10": -0.08, "optB88-vdW": -0.24, "RPBE": 1.83}, {"member": "CH3*, 8 in the cell, or 5.1 a nm²", "note": "Its own record lists doubts.", "rev-vdW-DF2": 0.22, "r²SCAN+rVV10": 0.48, "optB88-vdW": -0.29, "RPBE": 2.06}, {"member": "P*, 8 in the cell, or 5.1 a nm²", "note": "Its own record lists doubts.", "rev-vdW-DF2": 0.39, "r²SCAN+rVV10": 0.47, "optB88-vdW": 0.15, "RPBE": 1.9}, {"member": "Cl*, 10 in the cell, or 6.4 a nm²", "rev-vdW-DF2": 0.7, "r²SCAN+rVV10": 0.61, "optB88-vdW": 0.32, "RPBE": 2.52}, {"member": "H*, 16 in the cell, or 10.2 a nm²", "note": "On the lowest proposed path DFT found no saddle, and its products relaxed straight back to the reactants. The path may rise further, so the barrier is a lower bound for it. Its own record lists doubts.", "rev-vdW-DF2": -0.03, "r²SCAN+rVV10": -0.07, "optB88-vdW": -0.27, "RPBE": 1.47}, {"member": "Si*, 20 in the cell, or 12.8 a nm²", "note": "In DFT a rough band between a minimum of the reactants and one of the products showed no saddle above both, so the top is the highest minimum on it.", "rev-vdW-DF2": -0.26, "r²SCAN+rVV10": 0.0, "optB88-vdW": -0.6, "RPBE": 0.86}, {"member": "Si*, 22 in the cell, or 14.1 a nm²", "note": "Its own record lists doubts.", "rev-vdW-DF2": -0.43, "r²SCAN+rVV10": -0.34, "optB88-vdW": -0.7, "RPBE": 0.73}, {"member": "Co*, 32 in the cell, or 20.5 a nm²", "note": "Its own record lists doubts.", "rev-vdW-DF2": -0.54, "optB88-vdW": -0.78, "RPBE": 1.14}]}]}